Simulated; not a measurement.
{"material": "amorphous Ni₆₂Zr₂₅Si₁₃", "nominal_atomic_percent": {"Ni": 62.0, "Si": 13.0, "Zr": 25.0}, "how_its_cells_were_made": "The learned potential PET-MAD-S 1.6 cooled 6 melts of about 100 atoms (starting temperature 1900 to 2300 K) at 21 to 25 K/ps, with its pressure corrected to DFT's, to 45% of their starting temperature, and then to 300 K in a few ps. VASP, in r²SCAN at one k-point, without spin, then relaxed each glass's atoms and volume at 0 K. So fast a quench leaves more disorder than a real glass has, and the composition may really crystallise or unmix.", "cell": "Number 4 of 6. One cell's values scatter about the glass's.", "atoms_in_the_cell": {"Ni": 62, "Si": 13, "Zr": 25}, "structure": {"method": "A learned potential's quench, relaxed in r²SCAN by VASP.", "cubic_cell_side_angstrom": 11.046, "positions_angstrom": {"Ni": [[8.0, 4.98, 5.53], [8.83, 10.65, 2.26], [0.76, 6.6, 9.49], [6.14, 0.49, 2.01], [7.38, 8.76, 11.02], [5.99, 1.89, 7.92], [0.1, 9.07, 5.37], [5.91, 6.51, 7.92], [8.82, 9.69, 9.09], [0.45, 8.99, 9.88], [0.7, 0.25, 5.57], [9.72, 9.2, 0.42], [5.13, 4.01, 10.41], [7.77, 1.96, 3.1], [5.03, 6.42, 3.48], [8.84, 4.97, 1.47], [9.53, 7.08, 5.35], [3.51, 10.44, 8.18], [2.02, 4.62, 5.07], [9.3, 3.69, 3.69], [5.43, 7.72, 10.11], [2.17, 6.58, 0.24], [3.43, 0.08, 10.7], [2.05, 8.36, 3.86], [5.58, 5.12, 5.95], [7.11, 2.8, 9.67], [4.42, 7.98, 1.57], [6.46, 6.44, 1.37], [5.07, 0.12, 4.43], [8.36, 3.74, 7.83], [1.24, 10.55, 3.35], [9.74, 2.28, 1.48], [9.4, 3.33, 10.29], [1.31, 5.89, 7.2], [4.55, 8.61, 4.09], [8.32, 6.76, 3.31], [8.32, 1.19, 8.41], [10.68, 5.75, 3.29], [1.19, 1.94, 2.17], [2.7, 3.76, 2.69], [0.55, 2.54, 5.65], [8.57, 9.15, 4.59], [2.8, 4.22, 0.07], [5.17, 2.38, 3.23], [7.46, 0.05, 4.23], [5.63, 1.17, 10.58], [1.16, 4.22, 9.22], [4.1, 3.22, 6.6], [8.42, 6.21, 7.58], [10.46, 0.18, 9.53], [6.92, 0.22, 6.47], [10.91, 6.9, 0.88], [5.34, 9.45, 6.26], [4.8, 4.47, 1.82], [2.24, 1.28, 7.09], [1.26, 2.13, 10.62], [2.13, 8.08, 7.89], [7.77, 8.9, 6.96], [9.06, 2.17, 5.93], [1.57, 8.65, 1.48], [9.46, 7.22, 9.96], [0.81, 10.15, 7.65]], "Si": [[10.08, 5.11, 8.91], [4.52, 0.8, 6.6], [5.42, 9.99, 0.4], [7.51, 7.85, 8.9], [5.8, 4.17, 8.06], [1.96, 3.65, 7.13], [4.23, 4.29, 4.31], [1.68, 0.28, 9.29], [4.4, 6.04, 0.32], [0.8, 6.86, 5.08], [4.42, 8.25, 7.95], [8.62, 7.21, 1.12], [0.56, 3.65, 3.56]], "Zr": [[2.74, 1.81, 4.47], [6.54, 2.57, 5.51], [2.98, 8.72, 10.29], [10.75, 2.27, 8.19], [10.37, 4.68, 5.98], [2.74, 9.81, 5.79], [7.48, 5.38, 10.11], [6.97, 2.97, 1.04], [10.46, 7.86, 7.62], [0.51, 10.97, 0.85], [10.21, 1.1, 3.76], [3.6, 2.36, 9.06], [9.44, 10.74, 6.62], [8.31, 0.48, 11.0], [6.74, 7.34, 5.4], [3.57, 10.29, 2.46], [2.39, 6.22, 2.7], [3.67, 2.07, 1.12], [0.3, 4.35, 0.81], [6.87, 4.68, 3.36], [10.43, 8.5, 2.97], [3.51, 6.7, 5.79], [3.42, 5.67, 8.83], [6.77, 8.98, 2.66], [6.18, 10.33, 8.74]]}}, "density": {"method": "The volume that VASP's r²SCAN gave after the learned potential's quench.", "known_error": "Against 31 measured amorphous metals it was 3% high on average, and its root-mean-square error in a change was 9%.", "g_per_cm3": 7.74}, "resistivity": {"method": "Calculated by the Kubo–Greenwood formula, in r²SCAN without spin, by our plane-wave PAW DFT code, at 500 eV on a shifted 3×3×3 mesh. The formula's delta function is broadened to a half-width of 0.1 eV at 1/e of its height. The conductivity is averaged over the axes. The structure is VASP's relaxed one, with no thermal motion, so the temperature enters only by the Fermi function. Spin–orbit coupling, localisation beyond the cell, and a real sample's impurities, voids and surfaces are left out.", "known_error": "It narrowly missed our bar on 93 measured amorphous metals with under 40% of Mn, Fe and Co. It was about 10% low on average, and the root-mean-square error of the logarithm was 26% (32% among films), against 53% for one constant. By a split made afterwards, the 71 that are based on transition metals give 21% against 28%, with 83% of clearly different pairs in the right order, where our bar is 85%. All ten that measure over 300 µΩ cm came out at 0.4 to 0.7 of that. Only one of the 93 held nitrogen, and none was a boride or phosphide of an early transition metal.", "at_300_k_microohm_cm": 179.0, "at_other_broadenings_microohm_cm": {"0.05 eV": 190.0, "0.2 eV": 174.0, "0.4 eV": 175.0}, "notes_on_the_results": {"cautions": ["Among the checked alloys that were calculated at 100 to 200 µΩ cm, one constant did as well as this method (22%), so a small difference from another such alloy may not be real."]}}, "density_of_states": {"method": "Our sums over the same levels, in r²SCAN without spin, by our plane-wave PAW DFT code, each broadened by exp(−x²/s²) with s = 0.15 eV, and counting both spins.", "known_error": "It wasn't checked against measurements. A measured Sommerfeld coefficient is larger than the bare one, by the electrons' coupling to vibrations and spins.", "at_the_fermi_level_per_ev_and_atom": 0.63}, "run_times": ["r²SCAN ground state and Kubo–Greenwood sums in our DFT code (100 atoms): 325 s on 16 vCPUs (Intel Xeon)."]}